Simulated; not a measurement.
{"formula": "Li2SrTa2O7", "space_group": "I4/mmm", "property": "orbital make-up of the electronic states", "method": {"name": "r²SCAN, with Löwdin's projections of the states", "program": "our DFT code", "known_error": "In our tests on 61 crystals, our DFT code and VASP agreed within 0.05 eV on a centre and 1 point on a share nine times in ten, but another choice of orbitals often changes a share by 10 to 60% of itself, and typically moves a centre by 0.1 eV, or by 0.3 for an early metal's d and 0.7 for a metal's p."}, "notes": ["Our DFT code projects the states on free atoms' orbitals, made orthogonal by Löwdin's method, and our own script averages over energy, so counts and shares are approximate.", "A shell's centre is the mean energy of the middle 80% of its filled states, over all its element's atoms, and its marks are the means around their 10% and 90% points. Its count includes its share of the bonds, so a formally empty shell has one too.", "What a shell has below the lowest energy that is counted, as in the 2s bands of N, O and F, is left out, so its count can be short.", "Energies are from the valence-band top, and states are counted down to −12 eV. A shell may have gaps between its marks, so its centre is a mean and needn't be a level. Weight in a distant band can pull a mark far out, and the centre too.", "The shares of the highest filled and the lowest empty state are means over any states that are degenerate with them. Those within 0.3 eV can differ, since a flatter band nearby can outweigh that state.", "The rest of the states lies in shells that aren't named, such as most elements' outer s, or in no orbital, as between the atoms. Most metals' empty p shells aren't projected on, so their neighbours' counts and shares take in part of that weight.", "The empty d shell of Sr is projected on for the shares, and not for the counts.", "The d shell of Sr is wide enough to take in part of the neighbours' states, so its weight in the filled states can be too high.", "These states are calculated without spin–orbit coupling, which would split Ta 5d.", "The remaining notes are on the crystal's structure and ground state.", "The gap in r²SCAN is typically 20 to 30% too narrow, by our tests."], "values": {"filled_shells": {"Ta 5d": {"electrons_per_atom": 2.4, "centre_eV": -3.82, "lower_mark_eV": -5.2, "upper_mark_eV": -2.2}, "O 2p": {"electrons_per_atom": 5.0, "centre_eV": -2.31, "lower_mark_eV": -4.6, "upper_mark_eV": -0.6}}, "shares_within_0.3_eV_of_the_valence_band_top_percent": {"O 2p": 98, "Sr 4d": 1, "the rest": 1}, "shares_within_0.3_eV_of_the_conduction_band_bottom_percent": {"Ta 5d": 94, "O 2p": 3, "Sr 4d": 2}, "shares_of_the_highest_filled_state_percent": {"O 2p": 99, "the rest": 1}, "shares_of_the_lowest_empty_state_percent": {"Ta 5d": 96, "Sr 4d": 3}}, "structure": {"cell": {"a": 3.948, "c": 18.17}, "sites": [["Li", "4d", 0, 0.5, 0.25], ["Sr", "2a", 0, 0, 0], ["Ta", "4e", 0, 0, 0.3846], ["O", "2b", 0, 0, 0.5], ["O", "4e", 0, 0, 0.2816], ["O", "8g", 0, 0.5, 0.1047]], "relaxed_in": "r²SCAN", "starting_structure": "a calculated one from the Materials Project"}, "ground_state": {"method": "r²SCAN", "program": "our DFT code", "energy_above_hull_meV_per_atom": 0, "magnetic_order": "none"}, "run_times": {"this_property": ["Our DFT code, r²SCAN single point with density of states, 2 runs (12 atoms, 7×7×7 k-mesh, 14×14×14 k-mesh for the density of states): 11 to 14 s each on 16 vCPUs (AMD EPYC).", "Of these, the runs added for the analysis of the shells (methods run: r²SCAN) used 2.9 vCPU-minutes.", "Of these, the runs added for the analysis of the band edges (methods run: r²SCAN) used 3.7 vCPU-minutes.", "A calculation may also rest on runs that weren't added for it."]}}